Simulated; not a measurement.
{"formula": "La10S19", "space_group": "P4_2/n", "property": "elastic stiffness", "method": {"name": "r²SCAN, from the stresses under strains of about 1% with the atoms relaxed, at 0 K", "program": "dft", "known_error": "In our tests of r²SCAN on semiconductors and insulators without moments, the bulk modulus was typically 6% from the measured one (167 crystals), and the shear modulus 4%, mostly too high (57)."}, "notes": ["The constants are the independent ones, in Voigt's notation, with x along a and y in the plane of a and b.", "The first three moduli are a polycrystal's, as Hill's means of Reuss's and Voigt's bounds, and they give the sound speeds and the Debye temperature. The hydrostatic bulk modulus is a single crystal's, in the limit of zero pressure. The minimum conductivity is Cahill's estimate of what vibrations alone would carry in the same solid fully disordered, at high temperature, and isn't the crystal's.", "An elastically stable crystal can still have unstable vibrations."], "values": {"bulk_modulus_GPa": 75.4, "shear_modulus_GPa": 39.9, "young_modulus_GPa": 102, "poisson_ratio": 0.28, "elastically_stable": true, "elastic_constants_GPa": {"C11": 132, "C12": 45.5, "C13": 46.4, "C33": 139, "C44": 35.1, "C66": 42.5, "C16": -3.4}, "density_g_per_cm3": 4.82, "hydrostatic_bulk_modulus_GPa": 75.4, "bulk_modulus_bounds_GPa": [75.4, 75.4], "shear_modulus_bounds_GPa": [39.7, 40.2], "universal_anisotropy_index": 0.06, "bulk_over_shear_modulus": 1.89, "young_moduli_along_x_y_z_GPa": [108, 108, 114], "linear_compressibilities_along_x_y_z_per_TPa": [4.55, 4.55, 4.17], "longitudinal_sound_speed_km_per_s": 5.17, "transverse_sound_speed_km_per_s": 2.88, "mean_sound_speed_km_per_s": 3.2, "debye_temperature_K": 332, "minimum_lattice_thermal_conductivity_W_per_m_K": 0.74}, "structure": {"origin_choice": 2, "cell": {"a": 9.164, "c": 16.39}, "sites": [["La", "4e", 0.75, 0.25, 0.113], ["La", "8g", 0.041, 0.1519, 0.3769], ["La", "8g", 0.0562, 0.1465, 0.8986], ["S", "2a", 0.25, 0.25, 0.25], ["S", "4e", 0.75, 0.25, 0.4329], ["S", "8g", 0.0299, 0.6998, 0.2511], ["S", "8g", 0.0485, 0.1509, 0.0754], ["S", "8g", 0.0537, 0.148, 0.5619], ["S", "8g", 0.0822, 0.6098, 0.75]], "relaxed_in": "r²SCAN", "starting_structure": "a calculated one from the Materials Project"}, "ground_state": {"method": "r²SCAN", "program": "dft", "energy_above_hull_meV_per_atom": 0, "magnetic_order": "none"}, "notes_on_the_results": {"notes": ["The remaining notes are on the crystal's structure and ground state.", "At its size, the gap in r²SCAN is typically 20 to 40% too narrow, by our tests, and can be under half the real one."]}, "run_times": {"this_property": ["r²SCAN relaxation in a fixed cell for the elastic constants, 5 runs (58 atoms, 75 k-points, 5 steps): 1.7 to 5.7 min each on 16 vCPUs (AMD EPYC), summing to 20 min."]}}